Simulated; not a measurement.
{"formula": "CaGaAl", "space_group": "P4/nmm", "property": "relaxed structure and formation energy", "method": {"name": "r²SCAN", "program": "dft", "known_error": "On alloys and other crystals with few anions or none in our tests, it missed measured formation enthalpies by 0.05 eV per atom and volumes by 1.5% on average. Its competing phases and elements may have used any of our builds. Put on one zero, their energies agreed within 0.13 meV per atom in nine of ten, but about one magnetic run in fifty ended in another state."}, "notes": ["A learned potential took the relaxation's first steps, and DFT finished it. No distortion of lower symmetry was looked for, except any that an order of spins or orbitals brings, so the crystal may be unstable against one.", "The hull is built from a list of measured and predicted phases of these elements, in the same method. Most of those were relaxed by a learned potential and then loosely by DFT, which in a few left the potential's cell as it was.", "The states at the Fermi level are averaged over about 0.1 eV.", "The formation energy is relative to fcc Ca, α-Ga and fcc Al."], "values": {"formation_energy_eV_per_atom": -0.474, "energy_above_hull_meV_per_atom": 7, "cohesive_energy_eV_per_atom": 3.31, "band_gap_eV": 0.0, "states_at_fermi_level_per_eV_per_atom": 0.26, "unenhanced_sommerfeld_coefficient_mJ_per_K2_per_mol_of_atoms": 0.62, "density_g_per_cm3": 3.43, "volume_Å3_per_atom": 22.08, "magnetic_order": "none", "dimensions_of_bonding": 3, "is_polar": false, "nearest_neighbours_Å": {"Ga–Al": 2.69, "Ca–Ga": 3.1}, "neighbours": {"Ca": "5 Ga (4 at 3.10 and 1 at 3.27 Å), 4 Al at 3.24 Å and 4 Ca at 3.89 Å", "Ga": "4 Al at 2.69 Å and 5 Ca (4 at 3.10 and 1 at 3.27 Å)", "Al": "4 Ga at 2.69 Å, 4 Al at 3.00 Å and 4 Ca at 3.24 Å [cuboctahedron]"}, "lowest_mixture_of_other_formulas": [{"formula": "CaAl2", "space_group": "Fd-3m", "share_of_atoms": 0.5, "formation_energy_eV_per_atom": -0.363, "structure_is_from": "the Materials Project"}, {"formula": "CaGa2", "space_group": "P6_3/mmc", "share_of_atoms": 0.5, "formation_energy_eV_per_atom": -0.601, "structure_is_from": "the Materials Project"}], "energy_above_that_mixture_meV_per_atom": 7}, "structure": {"origin_choice": 2, "cell": {"a": 4.24, "c": 7.369}, "sites": [["Ca", "2c", 0.25, 0.25, 0.3323], ["Ga", "2c", 0.25, 0.25, 0.7759], ["Al", "2a", 0.75, 0.25, 0]], "relaxed_in": "r²SCAN", "before_relaxation": {"source": "a calculated one from the Alexandria database", "space_group": "P4/nmm", "origin_choice": 2, "cell": {"a": 4.265, "c": 7.416}, "sites": [["Ca", "2c", 0.25, 0.25, 0.3322], ["Ga", "2c", 0.25, 0.25, 0.7732], ["Al", "2a", 0.75, 0.25, 0]]}}, "notes_on_the_results": {"notes": ["Another structure of this formula, one from Alexandria in space group Pnma, lies 6 meV per atom below the crystal. That structure has a formation energy of −0.480 eV per atom and 21.5 Å³ per atom, and is listed with 12 atoms in its primitive cell. On its own mesh of k-points, that structure's gap is zero in r²SCAN.", "No moments survive from a start with parallel spins.", "It has no gap, as the valence and conduction bands overlap, by at least 0.54 eV."]}, "run_times": {"relaxation_and_ground_state": ["The learned potential PET-MAD, first guess at the structure, which DFT may not use (6 atoms): 9 s on 4 vCPUs (AMD EPYC).", "r²SCAN single point, 4 runs (6 atoms): from 8 s (294 k-points, light settings) to 15 s (294 k-points, spin-polarised, light settings) on 4 vCPUs (Intel Xeon), summing to 48 s.", "r²SCAN relaxation (6 atoms, 294 k-points, 5 steps): 15 s on 4 vCPUs (Intel Xeon).", "r²SCAN single point with band energies, 3 runs (6 atoms, 384 k-points): from 9 s (bands at 43 k-points) to 18 s (bands at 165 k-points) on 4 vCPUs (Intel Xeon), summing to 39 s.", "r²SCAN single point with band energies (6 atoms, 384 k-points, bands at 516 k-points): 9 s on 16 vCPUs (Intel Xeon).", "Together these used 9.8 vCPU-minutes."]}}